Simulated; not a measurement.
{"formula": "CuAlGeS4", "space_group": "I-4", "property": "point defect", "of": {"defect": "S vacancy"}, "method": {"name": "HSE06 supercell at one k-point, with the atoms held where r²SCAN left them after a search in PBEsol, and corrected for its size", "program": "VASP 6.6.1, with our DFT code for the band gap and the permittivities, and pydefect 0.10.1 for the correction", "known_error": "Seven anion vacancies' levels were 0.5 eV from measured ones on average."}, "notes": ["Charges from +2 to 0 were calculated, in a supercell of 56 atoms whose images lie 10.7 Å apart. There, at one mean-value k-point, away from Γ, VASP relaxed eight defect structures with PBEsol, and then, with r²SCAN, the best at each charge that the defect held. A relaxation stops, often at its first step in the second functional, once it is predicted to gain under 4 meV more in the first or 8 meV in the second, and that gain is counted. One that runs out of steps may have up to 50 meV left. The size correction (after Kumagai and Oba) uses a static permittivity of 7.8 to 9.2 by axis.", "Only the nearest neighbours are listed, so longer bonds may be left out.", "The remaining notes are on the crystal's structure and ground state.", "r²SCAN puts Cu's and Ag's filled d levels too high, so such a compound's gap is typically 0.6 to 1.1 eV too narrow, and can close."], "caution": "Some of these results are doubtful; see the notes after them.", "structure": {"cell": {"a": 5.338, "c": 10.031}, "sites": [["Cu", "2a", 0, 0, 0], ["Al", "2b", 0, 0, 0.5], ["Ge", "2c", 0, 0.5, 0.25], ["S", "8g", 0.2452, 0.2498, 0.3719]], "relaxed_in": "r²SCAN", "starting_structure": "a calculated one, made by putting other elements into a structure from the Materials Project or the Crystallography Open Database and relaxing it with the learned potential PET-OMat"}, "values": {"host_band_gap_eV": 2.97, "stable_charges": null, "transition_levels": [{"charges": "+2/0", "above_valence_band_eV": 0.59, "below_conduction_band_eV": 2.39}]}, "ground_state": {"method": "r²SCAN", "program": "our DFT code", "energy_above_hull_meV_per_atom": 0, "magnetic_order": "none"}, "notes_on_the_results": {"notes": ["VASP then ran HSE06 on three of the defect's structures and on the perfect cell, with the atoms held. Those are the states that were stable in r²SCAN or might become so, and the hybrid hasn't tested any other charge. The valence-band top is the perfect cell's highest level, moved by r²SCAN's step from its k-point to the true top, and the gap of 3.0 eV is HSE06's by our DFT code.", "The study in r²SCAN has these doubts. A separate search, for the crystal's doping limits, found this defect lower, with a formation energy at the valence-band top of 4.32 eV at a charge of −1 and 6.83 eV at −2. So which charges are stable isn't settled, nor is any level or energy that this undercuts. The hybrid ran only on its structures, so a level beside a charge of −1 and −2 isn't settled here either.", "As the Fermi level rises through the gap, the defect's charge seems to go from +2 to 0. (+2/0) lies 0.59 eV above the valence-band top and 2.39 eV below the conduction-band bottom. It takes more than one electron at once (negative U), and there the charge +1 lies 0.48 eV higher. No negative state was found to be stable in the gap.", "Counting from the valence-band top, the study from r²SCAN's energies, in the same gap, has (+2/0) at 0.62 eV.", "At a charge of +2, one Al atom nearby moves 1.1 Å away from the site, and then has 3 S at 2.20 to 2.24 Å. At a charge of 0, its nearest Ge (at first 2.23 Å away) moves about 0.4 Å inwards, its nearest Al (at first 2.27 Å away) moves about 0.2 Å inwards, and its nearest Cu (at first 2.30 Å away) moves about 0.6 Å outwards.", "No run was made at a negative charge, since the search stops where PBEsol shows no level of the defect's own for more electrons, so such a state isn't ruled out.", "HSE06 often makes so wide a gap too narrow, by a few tenths of an eV or, in the widest, by over 2 eV, so levels may lie further from one edge or both than is given, and one just inside the true gap may be missed."]}, "run_times": {"this_property": ["Our DFT code, r²SCAN single point (7 atoms, 75 k-points): 5 s on 4 vCPUs (AMD EPYC).", "Our DFT code, HSE06 single point with band energies (7 atoms, 75 k-points, bands at 5 k-points): 46 s on 16 vCPUs (AMD EPYC).", "Our DFT code, r²SCAN single point with band energies (7 atoms, 128 k-points, bands at 4 k-points): 8 s on 4 vCPUs (Intel Xeon).", "Our DFT code, r²SCAN DFPT Γ-point phonons, permittivity and Born charges with their ground state (7 atoms, 5×5×5 k-mesh, further k-points of its own for the field's response): 20 s on 16 vCPUs (AMD EPYC).", "pydefect, finite-size charge corrections, 8 runs: 2 to 3 s each on 4 vCPUs, summing to 21 s.", "Its runs, timed or not, include those on the perfect crystal, and the semilocal search for the defect's structures."]}}